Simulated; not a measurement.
{"formula": "C10H16O5", "space_group": "P2_1", "property": "refractive index and optical absorption", "method": {"name": "r²SCAN+rVV10 by independent particles, moved to HSE06's gap, without excitons, local fields, phonons or spin–orbit coupling", "program": "dft", "known_error": "In our tests on three crystals of molecules or rare-gas atoms the refractive index was 6 to 9% too high, partly because their relaxed cells are denser than the measured ones."}, "notes": ["The onsets rest on HSE06's gap, which is too narrow in such crystals, and leave out excitons, which lower a real edge and so take back much of that error, or reverse it. In our two tests, that gap lay 0.3 and 0.4 eV above the measured edge of absorption.", "Coordinates of k are in the reciprocal axes of the conventional cell.", "The remaining notes are on the crystal's structure and ground state.", "In a crystal of molecules, the gap in r²SCAN+rVV10 was typically 35 to 45% narrower than by G₀W₀ in our tests."], "values": {"refractive_index_at_long_wavelengths": 1.62, "electronic_permittivity": 2.64, "refractive_index_at_589_nm": 1.64, "refractive_index_at_589_nm_by_polarisation": {"at 20° from c": 1.6, "at 21° from a": 1.66, "along b": 1.66}, "birefringence_at_long_wavelengths": 0.054, "birefringence_at_589_nm": 0.059, "abbe_number": 53, "onset_of_direct_absorption_at_1_per_μm_eV": 5.88, "onset_above_band_gap_eV": 0.01, "onset_of_direct_absorption_at_10_per_μm_eV": 5.89, "direct_absorption_at_589_nm_per_μm": 0, "efficiency_of_an_ideal_solar_cell_0.5_μm_thick_by_direct_absorption_percent": 0.0}, "structure": {"cell": {"a": 7.519, "b": 5.65, "c": 11.536, "beta": 90.19}, "sites": [["C", "2a", 0.0523, 0, 0.3963], ["C", "2a", 0.0918, 0.8449, 0.1902], ["C", "2a", 0.1332, 0.8129, 0.3194], ["C", "2a", 0.148, 0.634, 0.1144], ["C", "2a", 0.3436, 0.5869, 0.1152], ["C", "2a", 0.3376, 0.8967, 0.6902], ["C", "2a", 0.3881, 0.8603, 0.8181], ["C", "2a", 0.4079, 0.6414, 0.3798], ["C", "2a", 0.3954, 0.1375, 0.6418], ["C", "2a", 0.4168, 0.3978, 0.1647], ["H", "2a", 0.0921, 0.4982, 0.6099], ["H", "2a", 0.0887, 0.9639, 0.4862], ["H", "2a", 0.0917, 0.6366, 0.3478], ["H", "2a", 0.0763, 0.4761, 0.1448], ["H", "2a", 0.1024, 0.1756, 0.3736], ["H", "2a", 0.1006, 0.5578, 0.9475], ["H", "2a", 0.158, 0.2421, 0.8432], ["H", "2a", 0.1622, 1.0026, 0.1589], ["H", "2a", 0.1931, 0.8789, 0.6834], ["H", "2a", 0.2094, 0.9153, 0.9377], ["H", "2a", 0.3333, 0.2668, 0.2071], ["H", "2a", 0.3312, 0.1687, 0.5582], ["H", "2a", 0.354, 0.6774, 0.8409], ["H", "2a", 0.3582, 0.2826, 0.6992], ["H", "2a", 0.3962, 0.7555, 0.6378], ["H", "2a", 0.4279, 0.7214, 0.076], ["O", "2a", 0.0928, 0.3904, 0.8252], ["O", "2a", 0.0873, 0.6944, 0.0004], ["O", "2a", 0.2861, 0.0166, 0.8894], ["O", "2a", 0.3302, 0.4912, 0.435], ["O", "2a", 0.3255, 0.8265, 0.3296]], "relaxed_in": "r²SCAN+rVV10", "starting_structure": "a measured one from the Crystallography Open Database"}, "ground_state": {"method": "r²SCAN+rVV10", "program": "dft", "energy_above_hull_meV_per_atom": 178, "magnetic_order": "none"}, "notes_on_the_results": {"notes": ["Every transition is moved up by 1.07 eV, which makes the least direct gap 5.88 eV, as in HSE06. That is also its band gap, to within 0.02 eV.", "The transition across r²SCAN+rVV10's least direct gap, at the zone-boundary point k = (0, 0, 0.5), is weak: its Kane energy 2|p|²/m is 0.54 eV, as a mean over polarisations. The first transition at that point whose mean Kane energy is 1 eV or more lies 0.98 eV higher. But absorption is strong just above that gap, so the transition across the least direct gap doesn't describe the edge.", "Some polarisation reaches 1 per μm at 5.88 eV, and at 6.01 eV all of them do, a spread of 0.13 eV. The first polarisation lies at 43° from a and the last at 38° from c, 85° apart.", "Up to 13 eV, the mean ε₂, smoothed by 0.1 eV, has peaks of 1.5 at 6.0 eV, 3.2 at 6.9 eV, 1.0 at 7.6 eV and 1.2 at 8.6 eV.", "The remaining notes are on the crystal's structure and ground state.", "Its volume ends 6% smaller than in the measured structure from which it began. The calculation leaves out thermal and zero-point expansion."]}, "run_times": {"this_property": ["HSE06 single point with band energies (62 atoms, 18 k-points, bands at 7 k-points): 45 s on 16 vCPUs (Intel Xeon).", "r²SCAN+rVV10 single point with independent-particle optics (62 atoms, 36 k-points, 18-point k-mesh for the optics, 218 bands, k·p interpolation between the k-points): 22 s on 16 vCPUs (AMD EPYC).", "r²SCAN+rVV10 single point with independent-particle optics (62 atoms, 36 k-points, 1 k-point for the optics, 93 empty bands): 47 s on 16 vCPUs (Intel Xeon).", "Together these used 30 vCPU-minutes."]}}